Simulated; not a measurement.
{"formula": "TaVO5", "space_group": "Pnma", "property": "a calculation that gave no result", "of": {"calculation": "a search for hops in a learned potential", "settings": {"ion": "O", "by": "interstitial"}}, "method": {"name": "a search for hops in a learned potential, for the crystal as relaxed in r²SCAN", "program": "UPET 0.3.1, and the DFT code"}, "notes": ["The remaining notes are on the crystal's structure and ground state.", "In our tests on thirteen oxides of pentavalent V, the gap in r²SCAN was from 13% narrower than the measured one to 30% wider, and more often wider."], "structure": {"cell": {"a": 11.895, "b": 5.55, "c": 6.974}, "sites": [["Ta", "4c", 0.0586, 0.25, 0.1573], ["V", "4c", 0.3456, 0.25, 0.9702], ["O", "4a", 0, 0, 0], ["O", "4c", 0.2046, 0.25, 0.0275], ["O", "4c", 0.423, 0.25, 0.1771], ["O", "8d", 0.1237, -0.0005, 0.342]], "relaxed_in": "r²SCAN", "starting_structure": "a measured one from the Crystallography Open Database"}, "ground_state": {"method": "r²SCAN", "program": "dft", "energy_above_hull_meV_per_atom": 0, "magnetic_order": "none"}, "notes_on_the_results": {"notes": ["No barrier is given for interstitial O, since the search in the learned potential failed to reach the saddle of a hop that may decide the barrier, and a second search, in PET-OMat, gave no sound path either. So DFT had no sound path to calculate. The search ran in the learned potential PET-MAD, in a supercell of 56 atoms that repeats every 8.9 Å, with the crystal's lattice held. The interstitial and its saddles were then relaxed again in a cell of 224 atoms (16.3 Å), whose energies are given. The potential has no notion of charge. The interstitial can rest in several forms. Form A is a pair of O atoms 1.48 Å apart that share one O1 site. Form B, which is 0.03 eV higher, is at (0.22, 0.04, 0.40), with 1 V at 1.81 Å and 1 O at 1.45 Å. Form C, which is 0.08 eV higher, is at (0.21, 0.09, 0.08), with 1 V at 2.05 Å, 1 Ta at 2.06 Å and 1 O at 1.48 Å. Form D, which is 0.11 eV higher, is at (0.44, 0.11, 0.14), with 1 V at 1.87 Å, 1 Ta at 2.15 Å and 1 O at 1.48 Å. Form E, which is 0.13 eV higher, is at (0.22, 0.10, 0.89), with 1 V at 1.81 Å and 1 O at 1.45 Å. Form F, which is 0.18 eV higher, is at (0.20, 0.65, 0.22), with 1 V at 1.84 Å and 1 O at 1.45 Å. Form G, which is 0.16 eV higher, is at (0.20, 0.25, 0.84), with 1 V at 1.85 Å and 1 O at 1.45 Å. Form H, which is 0.12 eV higher, is at (0.34, 0.25, 0.22), with 1 V at 1.83 Å and 1 O at 1.45 Å. Energies are counted from the interstitial's lowest form. The interstitial's lowest hops are one from form E to form G, of 0.88 Å, with its saddle at 0.16 eV; one from form D to form H, in which 2 atoms move together, by 1.03 and 0.83 Å, at 0.19 eV; one from form D to form E, in which 2 atoms move together, by 3.22 and 0.83 Å, at 0.55 eV in the smaller cell; one from form D to form F, in which 2 atoms move together, by 2.30 and 2.27 Å, at 1.92 eV in the smaller cell; one from form F to form F, of 1.07 Å along b, at 1.93 eV in the smaller cell. A saddle that is given only for the smaller cell couldn't be followed into the larger. Of 80 candidate hops, 8 were followed to a saddle, and 3 of those proved to be several hops in a row. As the potential relaxes them, without DFT, the hops that it followed to a saddle cross the crystal along b at 1.93 eV, which is at best an upper limit. That figure doesn't count as a value. Halfway along, and roughly relaxed by the potential in the smaller cell, 3 hops whose saddles weren't reached lie at 0.23 eV, 0.25 eV and 0.26 eV. The search broke down there, so that is no result. One of their bands had its highest image at 16.38 eV when given up, which is no result either. The search was then repeated with PET-OMat as the potential. As the potential relaxes them, without DFT, the hops that it followed to a saddle cross the crystal along ⟨011⟩ at 0.66 eV, which fails a check and may be far off. That figure doesn't count as a value. Halfway along, and roughly relaxed by the potential in the smaller cell, 2 hops whose saddles weren't reached lie at 0.19 eV and 0.27 eV. The search broke down there, so that is no result. Every barrier, place, length and energy here, but the perfect crystal's, comes from structures that the learned potential relaxed and DFT didn't. Fixed settings of the search for hops, unless a run says otherwise: BFGS relaxes the defect's forms to 0.015 eV/Å or for 150 steps, whichever comes first. Each hop is first relaxed halfway along, in up to 5 of the roomiest ways past the atoms in between. Only hops that may bear on a barrier, and a few more, get a band, by one of those ways. Another way gets one only if its middle lies below that band's top, so a lower way can be missed. A band starts with 5 to 9 images between its ends, and has springs of 1 eV/Å² and the improved tangent. FIRE moves it to 0.3 eV/Å or for 25 steps, and then, with its top image climbing and looser limits for the others, to 0.04 eV/Å or for 80 steps. A band that passes a resting place is split there. A top image that hasn't settled is then moved on its own, by BFGS. A hop is given up if its ends relax to other places, if over 0.12 eV/Å is left on its top image, or if an atom jumps over 2.2 Å between images. In a larger cell BFGS relaxes each form and saddle to 0.01 eV/Å or for 110 steps, with a saddle kept from moving along its band. Any band still running 120 minutes into the search is stopped, and so is any relaxation at 180 minutes. Within one search, any second potential only recalculates the energies, with no atom moved, and its figures aren't given here."]}, "run_times": {"this_calculation": ["The learned potential PET-MAD, relaxations and nudged elastic bands for an interstitial's hops, then single points of the smaller cell in PET-OMat (57 atoms, at least 8 paths, minima and saddles relaxed again with 225 atoms): 2.1 h on 16 vCPUs (AMD EPYC).", "The learned potential PET-OMat, relaxations and nudged elastic bands for an interstitial's hops, then single points of the smaller cell in PET-MAD (57 atoms, at least 27 paths, minima and saddles relaxed again with 225 atoms): 2.1 h on 16 vCPUs (AMD EPYC).", "Together these used 67 vCPU-hours."]}}